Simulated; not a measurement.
{"what": "The passage of one Pd atom through graphene with a single C vacancy, at 2% biaxial tension.", "series": ["Metals through graphene with a single C vacancy, at 2% biaxial tension (the metal changes)", "Pd through graphene with a single C vacancy, under biaxial tension (the strain changes)"], "method": "Plane-wave PAW DFT in our DFT code, with a smooth cutoff about 390 eV, Gaussian smearing of 0.05 eV, a dipole correction and a search for lower electronic states at each minimum and top. Structures, and every value that names no other method, are from r²SCAN+rVV10 on a shifted 2×2 k-mesh, at its own lattice constant. The values of HSE06+rVV10, rev-vdW-DF2, RPBE are single points at those structures, and not their own minima or saddles. HSE06's rVV10 has our DFT code's own fitted damping. RPBE has no dispersion. Each value under energies includes the change that r²SCAN+rVV10 gave on a shifted 4×4 k-mesh. The periodic cell is neutral, with one guest, and the sheet free-standing, with no substrate, metal film or field. Energies are static, with no zero-point or thermal terms, and with collinear spin and no spin–orbit coupling.", "search": "The learned potential PET-MAD-S 1.6 proposed the structures: it dropped the atom on up to ten spots of each face (or of one, where they're alike) and put it at 16 random places in the sheet, all within 2.3 Å of the defect's middle, and relaxed 13 ways through, of which 1 had its minima relaxed in DFT. The minima and tops given here were then relaxed in r²SCAN+rVV10, with every atom free and the cell fixed, the tops by a climbing elastic band. The atom was also dropped into the widest channel in r²SCAN+rVV10 itself. The path is the lowest over all those hops, which may be joined through copies by symmetry. Hops that looked far lower than the highest weren't climbed. No path was tried on which the atom stays behind in place of one of the sheet's, so a lower route may exist.", "lab_check": "The barriers are unchecked, as we found no measured one for a metal's passage through a known opening. Against related measurements, mostly on supported sheets or bulk crystals, r²SCAN+rVV10 missed two of our marks. Taking a top under the free atom's energy plus 0.3 eV as passable, it gave 4 of 5 reported outcomes (3 of them inferred with DFT's help), but not the only one that was blocked, Au at bilayer silica. For K on graphene it gave a binding 46% (0.46 eV) stronger, and a height just over 7% lower, than those on graphite, against marks of 25% and 7%. It met our marks on 6 bond lengths in graphene's holes (1.2% off on average; 4 are EXAFS fits of N-doped carbon powders) and on adatoms' sites and magnetism (5 of 6 right, but not Co's site).", "known_errors": "The search can miss a lower path or minimum. A second one, with other random starts and twice the effort, moved 5 of 58 random cases' barriers by over 0.1 eV: one down by 0.4 eV (53%), and four up by 8 to 14%. Another learned potential led DFT to a barrier over 0.1 eV lower in 2 of 27 (by 4 to 5%), and to such a deeper minimum in 1 of 28 (by 7% of its binding). Cells about twice as large moved 10 barriers by 0.05 eV on average (1.5% of their mean, but 45% of the smallest), and their binding energies by up to 7%, though the cases that depend most on the k-mesh weren't among them. In 4 cases VASP, on the same structures, differed by up to 0.02 eV in the barrier (at most 8%) and up to 0.13 eV in the binding energy (29% of that one).", "definitions": "A minimum counts if the guest has pulled none of the sheet's atoms from its place and lies within 3.1 Å of the defect's axis, or else only where no other was found. A landing is the lowest such one that an atom dropped from that side relaxed into, which can lie within the sheet, or at which the proposed paths stopped at over 0.5 Å from the middle on that side, if the way from there has the same top. A barrier is the path's top over that landing, so it leaves out the energy to get away again afterwards. The binding energy is the free atom's and the empty sheet's, less that of the deepest minimum that counts, which needn't lie on the path. A height is over the sheet's middle plane, as that lies about the atom. The solid metal is fcc Pd.", "empty_sheet": {"cell": "C71", "unstrained_lattice_constant_A": 2.455, "faces_are_alike": true, "widest_straight_channel_radius_to_the_nuclei_A": 1.55, "buckling_A": 0.01, "cell_moment_muB": {"r²SCAN+rVV10": 2.0, "HSE06+rVV10": 2.0, "rev-vdW-DF2": 2.0, "RPBE": 2.0}, "work_function_of_the_upper_face_eV": 4.54, "about": "This is the lowest form that was found from starts near the plain cut. One whose atoms have hopped to other sites could be lower.", "largest_move_as_the_opening_relaxed_A": 0.15}, "free_atom_moment_muB": {"r²SCAN+rVV10": 0.0, "HSE06+rVV10": 0.0, "rev-vdW-DF2": 0.0, "RPBE": 0.0}, "outcome": "In r²SCAN+rVV10 the opening holds the atom 4.5 eV more tightly than the perfect sheet does, so getting away costs more than passing.", "energies": {"barrier_from_above_eV": {"r²SCAN+rVV10": 2.56, "HSE06+rVV10": 2.66, "rev-vdW-DF2": 2.68, "RPBE": 2.92}, "binding_energy_eV": {"r²SCAN+rVV10": 6.12, "HSE06+rVV10": 5.78, "rev-vdW-DF2": 5.98, "RPBE": 5.03}, "top_over_the_free_atom_eV": {"r²SCAN+rVV10": -3.56, "HSE06+rVV10": -3.12, "rev-vdW-DF2": -3.29, "RPBE": -2.11}, "deepest_minimum_over_the_solid_metal_eV": {"r²SCAN+rVV10": -1.68}, "top_over_the_solid_metal_eV": {"r²SCAN+rVV10": 0.87}, "deepest_minimum_over_an_adatom_on_the_perfect_sheet_eV": {"r²SCAN+rVV10": -4.48, "HSE06+rVV10": -4.47, "rev-vdW-DF2": -4.56, "RPBE": -4.27}, "top_over_an_adatom_on_the_perfect_sheet_eV": {"r²SCAN+rVV10": -1.92, "HSE06+rVV10": -1.81, "rev-vdW-DF2": -1.88, "RPBE": -1.35}}, "agreement": {"barrier_from_above": "The 4 functionals span 0.36 eV (14% of r²SCAN+rVV10's value), and agree on the sign.", "binding_energy": "The 4 functionals span 1.09 eV (18% of r²SCAN+rVV10's value), and agree on the sign.", "top_over_the_free_atom": "The 4 functionals span 1.45 eV (41% of r²SCAN+rVV10's value), and agree on the sign."}, "rates": {"about": "log₁₀ of the passages a second of an atom at the upper landing, by Arrhenius's law with an assumed, and not calculated, attempt frequency of 10¹³ per second. It leaves out getting away on the far side, and the atom's leaving by easier ways.", "at_100_C": {"r²SCAN+rVV10": -21.6, "HSE06+rVV10": -22.9, "rev-vdW-DF2": -23.2, "RPBE": -26.4, "spread_in_decades": 4.9}, "at_400_C": {"r²SCAN+rVV10": -6.2, "HSE06+rVV10": -6.9, "rev-vdW-DF2": -7.1, "RPBE": -8.9, "spread_in_decades": 2.7}}, "landing_from_above": {"height_A": 1.15, "nearest_neighbours_A": {"C": [1.93, 1.93, 1.93]}, "guest_hirshfeld_moment_muB": 0.0, "guest_bader_charge_e": 0.42, "largest_move_of_a_sheet_atom_A": 0.28, "cell_moment_muB": {"r²SCAN+rVV10": 0.0, "HSE06+rVV10": 0.0, "rev-vdW-DF2": 0.0, "RPBE": 0.0}, "work_function_of_the_upper_face_eV": 4.05}, "top_of_the_path": {"height_A": -0.02, "nearest_neighbours_A": {"C": [1.8, 1.8, 1.81]}, "guest_hirshfeld_moment_muB": 0.0, "guest_bader_charge_e": 0.33, "largest_move_of_a_sheet_atom_A": 0.41, "cell_moment_muB": {"r²SCAN+rVV10": 0.0, "HSE06+rVV10": 0.0, "rev-vdW-DF2": 0.0, "RPBE": 0.0}, "work_function_of_the_upper_face_eV": 4.34, "energy_of_bending_the_sheet_alone_eV": 1.39}, "path": {"about": "From above to below, in r²SCAN+rVV10, without the finer mesh. Energies count from the landing from above, and the images' include the smearing's entropy.", "steps": [{"minimum_eV": 0.0, "height_A": 1.15, "nearest_neighbours_A": {"C": [1.93, 1.93, 1.93]}}, {"hop": "climbed", "top_eV": 2.56, "images_height_A": [1.15, 0.91, -0.02, -0.91, -1.15], "images_eV": [0.0, 0.37, 2.56, 0.34, 0.0], "images_cell_moment_muB": [0, 0, 0, 0, 0]}, {"minimum_eV": 0.0, "height_A": -1.15, "nearest_neighbours_A": {"C": [1.93, 1.93, 1.93]}}], "crosses_this_far_from_the_axis_A": 0.0}, "structures": {"about": "Cartesian positions in Å, from r²SCAN+rVV10, of the guest and of 24 of the sheet's atoms about its way.", "cell": [[15.023, 0.0, 0.0], [-7.512, 13.01, 0.0], [0.0, 0.0, 14.0]], "empty": ["C 1.31 -0.76 0.00", "C -1.23 2.18 0.00", "C 0.05 1.59 0.00", "C -1.24 3.63 0.00", "C 1.23 -2.16 0.00", "C 2.50 -2.89 0.00", "C 2.49 0.01 0.00", "C 3.75 -0.72 0.00", "C 1.28 2.21 0.00", "C 2.52 1.47 0.00", "C 0.01 4.36 0.00", "C 1.27 3.66 0.00", "C 3.75 -2.16 0.00", "C 3.76 2.17 0.00", "C -3.77 -0.74 0.00", "C -3.77 -2.18 0.00", "C -2.53 -2.93 0.00", "C -2.50 -0.02 0.00", "C -1.35 -0.83 0.00", "C -3.74 2.16 0.00", "C -2.49 1.44 0.00", "C 0.00 -4.34 0.00", "C -1.28 -2.21 0.00", "C -0.01 -2.92 0.00"], "landing_from_above": ["Pd 0.00 0.00 1.29", "C 1.41 -0.81 0.25", "C -1.27 2.21 0.11", "C 0.00 1.62 0.25", "C -1.26 3.65 0.01", "C 1.28 -2.21 0.11", "C 2.53 -2.92 0.01", "C 2.55 0.00 0.11", "C 3.79 -0.73 0.01", "C 1.27 2.21 0.11", "C 2.52 1.46 0.09", "C 0.00 4.36 -0.01", "C 1.26 3.65 0.01", "C 3.77 -2.18 -0.01", "C 3.76 2.17 0.02", "C -3.79 -0.73 0.01", "C -3.77 -2.18 -0.01", "C -2.53 -2.92 0.01", "C -2.55 0.00 0.11", "C -1.41 -0.81 0.26", "C -3.76 2.17 0.02", "C -2.52 1.46 0.09", "C 0.00 -4.34 0.02", "C -1.28 -2.21 0.11", "C 0.00 -2.92 0.09"], "top_of_the_path": ["Pd -0.01 0.02 -0.03", "C 1.54 -0.89 0.10", "C -1.30 2.27 -0.15", "C 0.00 1.80 -0.34", "C -1.28 3.70 -0.07", "C 1.31 -2.26 0.07", "C 2.56 -2.96 0.04", "C 2.61 -0.01 0.02", "C 3.84 -0.74 0.01", "C 1.30 2.27 -0.16", "C 2.53 1.46 -0.07", "C 0.00 4.39 -0.06", "C 1.28 3.70 -0.07", "C 3.80 -2.19 0.02", "C 3.77 2.18 -0.03", "C -3.84 -0.74 0.02", "C -3.80 -2.19 0.03", "C -2.56 -2.96 0.05", "C -2.61 -0.01 0.05", "C -1.55 -0.89 0.17", "C -3.77 2.18 -0.02", "C -2.53 1.46 -0.05", "C 0.00 -4.36 0.05", "C -1.31 -2.26 0.10", "C 0.00 -2.93 0.08"]}, "run_times": ["relaxation with r²SCAN+rVV10 in our DFT code (2 atoms): 4 s on 8 vCPUs (AMD EPYC).", "starting structures, relaxed by the learned potential PET-MAD-S 1.6 (71 atoms): 61 s on 4 vCPUs (AMD EPYC).", "r²SCAN+rVV10 relaxations in our DFT code, with searches for lower electronic states, 17 runs (71 to 72 atoms): 140 to 906 s each on 16 vCPUs (AMD EPYC, Intel Xeon).", "a search for resting places and paths, by the learned potential PET-MAD-S 1.6 (72 atoms): 626 s on 8 vCPUs (AMD EPYC).", "r²SCAN+rVV10 climbing elastic band in our DFT code, with a search for lower electronic states at its top (72 atoms): 1,220 s on 16 vCPUs (Intel Xeon).", "single points in our DFT code, with searches for lower electronic states, by r²SCAN+rVV10, rev-vdW-DF2, RPBE, 4 runs (1 to 72 atoms): 144 to 1,526 s each on 16 vCPUs (AMD EPYC, Intel Xeon).", "HSE06+rVV10 single point in our DFT code, started from r²SCAN+rVV10's, with searches for lower electronic states, 2 runs (72 atoms): 29 to 30 s each on one H100.", "single points in our DFT code, with searches for lower electronic states, by r²SCAN+rVV10 (71 atoms): 228 s on 16 vCPUs (Intel Xeon).", "HSE06+rVV10 single point in our DFT code, started from r²SCAN+rVV10's, with searches for lower electronic states, 2 runs (1 to 71 atoms): 21 to 23 s each on one H200.", "r²SCAN+rVV10 relaxation of the solid metal in our DFT code (1 atoms): 17 s on 8 vCPUs (AMD EPYC)."]}